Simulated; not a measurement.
{"formula": "Sr2Cu2SeSF2", "space_group": "P4mm", "property": "refractive index and optical absorption", "method": {"name": "r²SCAN by independent particles, moved to HSE06's gap, without excitons, local fields, phonons or spin–orbit coupling", "program": "dft", "known_error": "In our tests on 54 crystals with direct gaps over 1.2 eV, it missed the refractive index measured below the gap by 3% on average, while Abbe numbers were about a quarter too high, and absorption near the edge was often only half the measured."}, "notes": ["The onsets share the error of HSE06's gap. In our tests on 80 compounds of Cu or Ag, HSE06 missed the measured gap by 0.35 eV on average, and was usually too narrow.", "The remaining notes are on the crystal's structure and ground state.", "r²SCAN puts Cu's and Ag's filled d levels too high, so such a compound's gap is typically 0.6 to 1.1 eV too narrow, and can close."], "structure": {"cell": {"a": 3.991, "c": 8.773}, "sites": [["Sr", "1a", 0, 0, 0], ["Sr", "1b", 0.5, 0.5, 0.3293], ["Cu", "2c", 0.5, 0, 0.6815], ["Se", "1a", 0, 0, 0.5036], ["S", "1b", 0.5, 0.5, 0.8316], ["F", "2c", 0.5, 0, 0.164]], "relaxed_in": "r²SCAN", "starting_structure": "a calculated one from the Open Quantum Materials Database"}, "values": {"refractive_index_at_long_wavelengths": 2.25, "electronic_permittivity": 5.08, "refractive_index_at_589_nm": 2.38, "refractive_index_at_589_nm_by_polarisation": {"across c": 2.43, "along c": 2.26}, "birefringence_at_long_wavelengths": 0.125, "birefringence_at_589_nm": 0.178, "abbe_number": null, "onset_of_direct_absorption_at_1_per_μm_eV": 2.71, "onset_above_band_gap_eV": 0.05, "onset_of_direct_absorption_at_10_per_μm_eV": 3.7, "direct_absorption_at_589_nm_per_μm": 0, "efficiency_of_an_ideal_solar_cell_0.5_μm_thick_by_direct_absorption_percent": 8.1}, "ground_state": {"method": "r²SCAN", "program": "dft", "energy_above_hull_meV_per_atom": 2, "magnetic_order": "none"}, "notes_on_the_results": {"notes": ["Every transition is moved up by 0.77 eV, which makes the least direct gap 2.66 eV, as in HSE06. That is also its band gap.", "The transition across r²SCAN's least direct gap, at Γ, is allowed: its Kane energy 2|p|²/m is 1.76 eV, as a mean over polarisations (2.6 across c and 0.00 along c). That is summed over the 2 transitions within about 0.03 eV of the lowest.", "Some polarisation reaches 1 per μm at 2.69 eV, and at 3.41 eV all of them do, a spread of 0.72 eV. By axis, it is first reached at 2.69 eV across c and 3.41 eV along c.", "Up to 10 eV, the mean ε₂, smoothed, has peaks of 7.0 at 5.0 eV, 5.8 at 5.9 eV, 9.5 at 7.9 eV and 5.5 at 9.3 eV.", "The mean index rises by 0.1222 from 656 to 486 nm, for an Abbe number of 11.3, which doesn't count, since the crystal absorbs at or near those wavelengths.", "Sunlight (AM1.5G) offers 4.4 mA/cm² above the band gap of 2.66 eV, of which a film 500 nm thick on a mirror, with no reflection at its front, absorbs 3.7. With only the radiative loss of a perfect absorber with that gap, a film's efficiency would be 8.1%."]}, "run_times": {"this_property": ["HSE06 single point (8 atoms, 64 k-points): 11 s on 16 vCPUs (AMD EPYC).", "r²SCAN single point with independent-particle optics, 2 runs (8 atoms, 128 k-points): 17 s (1 k-point for the optics, 23 empty bands) and 95 s (39 empty bands) on 4 vCPUs (AMD EPYC).", "Together these used 10 vCPU-minutes."]}}